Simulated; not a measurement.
{"formula": "NaH", "space_group": "Pm-3m", "property": "effective masses", "method": {"name": "r²SCAN without spin–orbit coupling or phonons, as the bare bands' conductivity masses, averaged over each edge's carriers at 300 K", "program": "The DFT code and BoltzTraP2 26.3.1", "known_error": "In our tests against HSE06 with spin–orbit coupling, r²SCAN's mean masses were 8% off for the electrons of 12 semiconductors and 13% off for the holes of nine, which were mostly too light."}, "notes": ["The distance to the next band is the least at one k-point, among the states within 0.1 eV of the edge.", "The remaining notes are on the crystal's structure and ground state.", "The gap in r²SCAN is typically 20 to 30% too narrow, by our tests."], "values": {"electron_mass_mₑ": 0.46, "electron_density_of_states_mass_mₑ": 1.2, "effective_density_of_conduction_states_at_300_K_per_cm3": 3.4e+19, "conduction_bottom_at": "X", "distance_to_the_next_conduction_band_eV": "over 5", "hole_mass_mₑ": 0.66, "hole_density_of_states_mass_mₑ": 0.65, "effective_density_of_valence_states_at_300_K_per_cm3": 1.3e+19, "valence_top_at": "R", "distance_to_the_next_valence_band_eV": "over 3"}, "structure": {"cell": {"a": 2.933}, "sites": [["Na", "1a", 0, 0, 0], ["H", "1b", 0.5, 0.5, 0.5]], "relaxed_in": "r²SCAN", "starting_structure": "a calculated one from the Open Quantum Materials Database"}, "ground_state": {"method": "r²SCAN", "program": "dft", "energy_above_hull_meV_per_atom": 156, "magnetic_order": "none"}, "notes_on_the_results": {"notes": ["Electrons, whose edge lies at X: 0.46 mₑ in all directions. Their density-of-states mass, with all bands and valleys, is 1.22 mₑ. At the edge's own wavevector, the next band lies 10.54 eV higher. Among the states within 0.1 eV of the edge, that vertical distance falls to about 9.86 eV.", "Holes, whose edge lies at R: 0.66 mₑ in all directions. Their density-of-states mass, with all bands and valleys, is 0.65 mₑ. At the edge's own wavevector, the next band lies 25.51 eV lower. Among the states within 0.1 eV of the edge, that vertical distance falls to about 25.40 eV.", "The remaining notes are on the crystal's structure and ground state.", "The crystal lies 156 meV per atom above another structure of this formula, a measured one (COD 9008680) in space group Fm-3m."]}, "run_times": {"this_property": ["r²SCAN single point with band energies, 6 runs (2 atoms, 500 k-points): from 4 s (bands at 85 k-points) to 5 s (bands at 320 k-points) on 4 vCPUs (AMD EPYC), summing to 27 s.", "BoltzTraP2, band interpolation and Boltzmann transport (2 atoms, 2 bands, 454 irreducible k-points): 71 s on 4 vCPUs (AMD EPYC).", "Together these used 6.5 vCPU-minutes."]}}